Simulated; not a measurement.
{"material": "amorphous SiO₂/largely crystalline HfO₂ with an oxide layer of 75% Tl and 25% Al", "family": "dipole layers between amorphous silica and largely crystalline hafnia", "design": {"dopant": "Al", "codopant": "Tl", "share": 75}, "added_cations_1e14_per_cm2": {"Al": 1.81, "Tl": 5.44}, "method": "Learned potentials made this structure. NEP89 quenched the two films, and PET-MAD relaxed them, and then, with every mass set to 25 u, melted the middle of the stack at 5000 K, held it at 3200 K for 4.5 ps, cooled it to 1400 K in 9 ps and then to 100 K, and relaxed it. r²SCAN at 500 eV (PAW, Γ point, dipole correction) then relaxed it for up to 12 steps, towards 0.12 eV/Å. Atoms tagged 0 stayed where the potentials put them, and those tagged 2 moved as one body. The undoped stacks' and crystalline oxides' values were calculated beforehand in the DFT code, with the same PAW files. A threshold shift is the vacuum step of a blank, which is the same stack with a layer of HfO₂, less this stack's.", "check_against_measurements": "This method missed its check: for six elements, differences between mean shifts were 0.32 V off, where 0.25 was allowed and predicting no change gives 0.44. That supports a large change's direction, and not its size. The other quantities are unchecked. Measured with Al alone, in other stacks: +40 mV for each 10¹⁴/cm² (Suarez-Segovia et al., IEEE Electron Device Letters), and +0.12 V for 0.56 nm of its oxide (Zheng et al., IEEE Transactions on Electron Devices, 2022). No measured shift was compared for Tl.", "limits": "There is no silicon channel, gate metal or fixed charge, and the layer was put at the interface by hand. The potentials have no explicit long-range electrostatics. PET-MAD's energies favour large dipoles more than r²SCAN's do, so it probably exaggerates differences between layers. The slab's free faces can set its gap. The melt's height is fixed by an assumed volume for each oxide, which the added thickness mostly repeats.", "note": "This is one small glass. Its step scatters from glass to glass by 0.6 to 1.2 V, depending on the layer, so only the mean of many is a prediction. A state's shares are as the DFT code divides it among the atoms, and another division would give other shares.", "zero_of_the_shifts": "The blank only adds HfO₂ to HfO₂, which should shift nothing, yet its vacuum step lies 0.26 ± 0.05 V from that of the stack with no layer, for an unknown cause. So the zero of these shifts is unsure by about that much, and those from the blank were mostly more negative than the measured ones.", "threshold_shift_of_all_cells_V": {"mean": -1.077, "standard_error": 0.091, "cells": 123, "mean_from_the_stack_with_no_layer": -0.815}, "r2SCAN": {"vacuum_step_hafnia_less_silica_eV": 0.002, "slab_gap_eV": 2.742, "highest_filled_state_shares": {"O": 0.95, "Si": 0.0, "Hf": 0.05, "Tl": 0.0, "Al": 0.0}, "lowest_empty_state_shares": {"O": 0.29, "Si": 0.01, "Hf": 0.04, "Tl": 0.65, "Al": 0.01}, "threshold_shift_V": -0.886, "largest_force_left_eV_per_angstrom": 0.283, "dopants": {"Al": {"effective_coordination_number": 4.57, "oxygen_bond_angstrom": 1.841, "share_of_its_oxygens_on_Si": 0.25, "share_of_its_oxygens_on_Hf": 0.75}, "Tl": {"effective_coordination_number": 3.55, "oxygen_bond_angstrom": 2.651, "share_of_its_oxygens_on_Si": 0.48, "share_of_its_oxygens_on_Hf": 0.57}}, "Si_O_Si_bridges": 47, "oxygens_on_one_Si": 3, "O_O_bonds": 0}, "structure_from_the_learned_potentials": {"cell_angstrom": [10.5, 10.5, 29.0], "elements": "O Si O O O O Si O O O Si O O Si O O Si Si Si O O Si O O O Si Si O Si O O O Si O O Si Si O O Si O Si O Si O O O O Si Si O O Si O O Si O O Si O O O O O O O Si O O O Si O O O Hf O O O O O Hf O O Hf O O Hf O O O Hf O O O Hf O O O Hf O Hf O O O O O O O O O O O Hf O O Hf Hf Hf O O Hf O O Hf Hf Hf Hf Hf Hf Hf O O O Hf Hf Hf O O O O O O Hf O Tl Tl Tl Al O Tl O Tl O O O Tl O Al", "tags": "01001000101100110111010010110011010010011000100000010010000101110110111111221222111211221221211221211122211212222211212222212122211111112111121211111111111111", "positions_angstrom": [[7.891, 5.193, 6.455], [9.343, 1.788, 10.468], [6.822, 0.282, 8.184], [1.609, 0.13, 8.135], [1.756, 1.61, 10.439], [0.536, 1.276, 6.013], [8.693, 3.921, 7.119], [8.406, 7.182, 8.156], [2.902, 8.775, 12.257], [0.491, 7.145, 8.048], [8.982, 4.614, 10.223], [7.811, 1.792, 9.997], [2.058, 3.404, 5.505], [9.74, 7.282, 9.095], [9.753, 6.044, 10.21], [6.993, 8.782, 9.989], [4.563, 2.6, 8.393], [2.872, 7.581, 13.355], [3.407, 4.949, 11.608], [7.485, 4.707, 10.828], [5.439, 8.671, 7.888], [9.603, 9.391, 11.584], [3.94, 5.146, 5.366], [1.858, 6.798, 5.775], [3.053, 5.507, 10.136], [4.308, 0.776, 6.065], [6.195, 5.655, 10.888], [0.155, 9.112, 12.751], [6.03, 9.64, 9.038], [7.02, 7.79, 5.982], [5.454, 9.178, 12.111], [3.652, 0.642, 11.862], [7.302, 1.797, 8.451], [9.816, 8.605, 10.13], [4.41, 7.724, 5.62], [0.564, 7.515, 6.452], [6.814, 8.479, 11.563], [9.622, 7.086, 5.824], [4.414, 2.258, 5.316], [3.18, 2.001, 11.115], [9.637, 0.562, 11.481], [1.221, 1.483, 8.937], [6.127, 2.892, 8.491], [3.434, 6.524, 6.102], [5.038, 4.894, 11.761], [3.928, 3.719, 7.439], [5.436, 10.142, 5.707], [4.317, 1.161, 7.656], [8.194, 6.815, 6.576], [3.628, 3.622, 5.85], [8.135, 2.38, 7.167], [2.813, 5.999, 12.738], [0.884, 2.815, 6.434], [3.536, 6.479, 7.712], [10.119, 1.45, 9.103], [1.424, 10.497, 6.513], [8.848, 4.271, 8.68], [2.868, 0.084, 5.777], [5.616, 8.594, 6.271], [9.685, 3.322, 10.988], [0.703, 9.109, 6.194], [6.674, 6.898, 11.806], [2.932, 3.408, 12.004], [4.825, 10.255, 9.926], [10.112, 3.799, 6.346], [4.061, 2.593, 9.911], [3.954, 6.63, 9.285], [1.507, 2.741, 7.95], [5.512, 6.086, 9.489], [8.128, 9.089, 12.236], [4.055, 9.427, 11.18], [3.846, 8.022, 10.122], [6.834, 0.658, 19.934], [6.483, 6.794, 15.62], [10.251, 0.527, 22.155], [8.503, 9.911, 21.868], [10.211, 0.73, 19.985], [6.751, 9.589, 23.679], [8.502, 7.187, 21.676], [8.499, 1.937, 21.668], [10.337, 4.692, 18.51], [3.09, 5.921, 16.058], [8.732, 6.125, 17.752], [5.0, 8.441, 23.257], [10.028, 5.93, 20.038], [1.212, 5.941, 17.616], [1.5, 8.443, 23.26], [1.5, 4.664, 21.87], [5.121, 0.85, 17.984], [5.0, 9.912, 21.865], [8.5, 3.188, 23.254], [6.758, 6.058, 20.064], [8.501, 4.662, 21.868], [0.056, 8.054, 16.416], [8.5, 7.193, 19.573], [3.252, 1.896, 23.624], [3.255, 7.147, 23.633], [8.531, 0.765, 17.824], [6.75, 5.776, 22.159], [6.892, 3.176, 19.467], [10.124, 9.878, 17.41], [3.94, 8.852, 19.461], [4.998, 4.664, 21.869], [6.747, 7.148, 23.627], [6.75, 1.896, 23.622], [3.4, 5.898, 19.95], [1.649, 3.54, 18.373], [4.997, 7.188, 21.673], [3.232, 1.047, 19.861], [4.998, 1.937, 21.668], [10.247, 1.895, 23.627], [1.5, 9.912, 21.867], [3.25, 0.527, 22.153], [1.497, 7.19, 21.678], [9.513, 8.731, 18.878], [8.607, 2.095, 19.494], [8.502, 8.44, 23.259], [4.637, 7.452, 16.175], [3.249, 9.589, 23.68], [1.497, 1.94, 21.67], [4.999, 3.188, 23.254], [10.252, 9.587, 23.683], [10.248, 7.145, 23.636], [3.109, 5.063, 18.174], [10.25, 5.778, 22.162], [1.326, 1.856, 19.544], [1.499, 3.19, 23.256], [6.752, 0.525, 22.152], [3.249, 5.778, 22.161], [5.176, 2.13, 19.559], [2.807, 8.464, 16.888], [4.32, 3.523, 18.446], [10.242, 3.243, 19.963], [8.352, 7.322, 16.115], [6.799, 10.054, 18.082], [5.071, 7.204, 19.643], [6.75, 4.336, 23.682], [4.836, 6.307, 17.85], [5.22, 9.236, 16.883], [9.121, 3.305, 17.701], [6.752, 8.386, 19.116], [10.25, 4.336, 23.684], [3.451, 10.045, 18.088], [3.248, 4.336, 23.684], [1.477, 4.61, 14.639], [5.703, 4.763, 14.4], [8.671, 2.076, 15.675], [10.482, 8.566, 14.483], [8.014, 9.182, 16.606], [1.016, 0.94, 13.597], [1.606, 7.622, 14.432], [6.722, 4.352, 17.446], [1.445, 0.324, 17.963], [10.358, 10.233, 15.291], [9.208, 7.334, 14.393], [5.282, 10.452, 14.262], [4.221, 7.749, 14.218], [1.648, 7.218, 16.429]]}, "structure_after_r2SCAN": {"cell_angstrom": [10.5, 10.5, 29.0], "elements": "O Si O O O O Si O O O Si O O Si O O Si Si Si O O Si O O O Si Si O Si O O O Si O O Si Si O O Si O Si O Si O O O O Si Si O O Si O O Si O O Si O O O O O O O Si O O O Si O O O Hf O O O O O Hf O O Hf O O Hf O O O Hf O O O Hf O O O Hf O Hf O O O O O O O O O O O Hf O O Hf Hf Hf O O Hf O O Hf Hf Hf Hf Hf Hf Hf O O O Hf Hf Hf O O O O O O Hf O Tl Tl Tl Al O Tl O Tl O O O Tl O Al", "tags": "01001000101100110111010010110011010010011000100000010010000101110110111111221222111211221221211221211122211212222211212222212122211111112111121211111111111111", "positions_angstrom": [[7.891, 5.193, 6.455], [9.359, 1.749, 10.482], [6.822, 0.282, 8.184], [1.609, 0.13, 8.135], [1.747, 1.612, 10.433], [0.536, 1.276, 6.013], [8.693, 3.921, 7.119], [8.406, 7.182, 8.156], [2.912, 8.688, 12.267], [0.491, 7.145, 8.048], [9.02, 4.595, 10.218], [7.828, 1.779, 9.994], [2.058, 3.404, 5.505], [9.74, 7.282, 9.095], [9.772, 6.034, 10.199], [7.017, 8.803, 9.98], [4.563, 2.6, 8.393], [2.91, 7.41, 13.282], [3.495, 4.839, 11.573], [7.517, 4.68, 10.806], [5.439, 8.671, 7.888], [9.61, 9.342, 11.597], [3.94, 5.146, 5.366], [1.858, 6.798, 5.775], [3.149, 5.366, 10.081], [4.308, 0.776, 6.065], [6.218, 5.627, 10.857], [0.13, 8.947, 12.761], [6.03, 9.64, 9.038], [7.02, 7.79, 5.982], [5.461, 9.122, 12.102], [3.608, 0.531, 11.806], [7.302, 1.797, 8.451], [9.813, 8.596, 10.117], [4.41, 7.724, 5.62], [0.564, 7.515, 6.452], [6.823, 8.466, 11.548], [9.622, 7.086, 5.824], [4.414, 2.258, 5.316], [3.192, 1.918, 11.104], [9.669, 0.513, 11.487], [1.221, 1.483, 8.937], [6.127, 2.892, 8.491], [3.434, 6.524, 6.102], [5.118, 4.84, 11.772], [3.928, 3.719, 7.439], [5.436, 10.142, 5.707], [4.317, 1.161, 7.656], [8.194, 6.815, 6.576], [3.628, 3.622, 5.85], [8.135, 2.38, 7.167], [2.804, 5.882, 12.612], [0.884, 2.815, 6.434], [3.536, 6.479, 7.712], [10.119, 1.439, 9.1], [1.424, 10.497, 6.513], [8.848, 4.271, 8.68], [2.868, 0.084, 5.777], [5.616, 8.594, 6.271], [9.701, 3.296, 10.988], [0.703, 9.109, 6.194], [6.74, 6.872, 11.745], [3.005, 3.312, 12.004], [4.804, 10.196, 9.915], [10.112, 3.799, 6.346], [4.074, 2.526, 9.906], [3.977, 6.572, 9.283], [1.507, 2.741, 7.95], [5.552, 6.055, 9.452], [8.136, 9.053, 12.247], [4.059, 9.37, 11.196], [3.843, 7.946, 10.129], [6.917, -0.04, 19.753], [6.64, 6.227, 15.432], [10.348, -0.218, 21.936], [8.6, 9.166, 21.649], [10.331, -0.007, 19.604], [6.848, 8.844, 23.46], [8.599, 6.442, 21.457], [8.596, 1.192, 21.449], [10.421, 3.991, 18.268], [3.092, 5.419, 15.743], [8.801, 5.426, 17.528], [5.097, 7.696, 23.038], [10.11, 5.202, 19.814], [1.284, 5.29, 17.393], [1.597, 7.698, 23.041], [1.596, 3.919, 21.651], [5.24, 0.178, 17.781], [5.097, 9.167, 21.646], [8.597, 2.443, 23.035], [6.834, 5.304, 19.851], [8.598, 3.917, 21.649], [0.128, 7.54, 16.334], [8.539, 6.414, 19.378], [3.349, 1.151, 23.405], [3.352, 6.402, 23.414], [8.568, 0.131, 17.667], [6.848, 5.031, 21.94], [6.964, 2.497, 19.187], [10.225, 9.358, 17.474], [4.091, 8.15, 19.316], [5.095, 3.919, 21.65], [6.844, 6.403, 23.408], [6.846, 1.151, 23.403], [3.468, 5.16, 19.716], [1.729, 2.859, 18.128], [5.094, 6.443, 21.454], [3.348, 0.346, 19.674], [5.095, 1.192, 21.449], [10.344, 1.15, 23.408], [1.597, 9.168, 21.648], [3.347, -0.218, 21.934], [1.594, 6.445, 21.459], [9.414, 8.045, 18.676], [8.678, 1.462, 19.278], [8.599, 7.695, 23.04], [4.742, 6.775, 15.949], [3.346, 8.844, 23.461], [1.594, 1.195, 21.451], [5.096, 2.443, 23.035], [10.349, 8.842, 23.464], [10.345, 6.4, 23.417], [3.183, 4.384, 17.931], [10.347, 5.033, 21.943], [1.452, 1.197, 19.326], [1.596, 2.446, 23.037], [6.849, -0.22, 21.933], [3.346, 5.034, 21.942], [5.266, 1.462, 19.354], [2.923, 7.805, 16.803], [4.364, 2.824, 18.235], [10.348, 2.536, 19.756], [8.481, 6.828, 16.056], [6.881, 9.346, 17.947], [5.152, 6.453, 19.426], [6.846, 3.592, 23.463], [4.906, 5.582, 17.6], [5.299, 8.547, 16.722], [9.193, 2.624, 17.48], [6.809, 7.596, 18.847], [10.347, 3.591, 23.465], [3.584, 9.358, 17.962], [3.345, 3.592, 23.465], [1.472, 4.24, 14.343], [7.562, 4.622, 13.74], [8.657, 1.118, 15.404], [10.504, 8.176, 14.443], [8.022, 8.678, 16.36], [1.298, 0.487, 13.756], [1.65, 7.39, 14.332], [6.756, 3.576, 17.037], [1.628, -0.308, 17.776], [10.39, 9.802, 15.339], [9.286, 6.848, 14.277], [5.156, 10.02, 14.559], [4.288, 7.513, 14.111], [1.713, 6.66, 16.297]]}, "run_times": ["melt and quench of 2 cells with the learned potential PET-MAD, 64 runs (158 atoms): 2,006 to 5,754 s each on 4 vCPUs (AMD EPYC, Intel Xeon).", "r²SCAN relaxation, 123 runs (158 atoms): 98 to 1,261 s each on 16 vCPUs (AMD EPYC, Intel Xeon).", "HSE06 single point, 4 runs (158 atoms): 378 to 661 s each on 16 vCPUs (AMD EPYC, Intel Xeon)."]}